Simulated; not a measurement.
{"formula": "KBiHgF6", "space_group": "P-31c", "property": "refractive index and optical absorption", "method": {"name": "r²SCAN by independent particles, moved to HSE06's gap, without excitons, local fields, phonons or spin–orbit coupling", "program": "dft", "known_error": "In our tests on 54 crystals with direct gaps over 1.2 eV, it missed the refractive index measured below the gap by 3% on average, while Abbe numbers were about a quarter too high, and absorption near the edge was often only half the measured."}, "notes": ["If p, d or f levels of Bi and Hg form a band edge, spin–orbit coupling mixes them, which can brighten a weak or forbidden transition, though not one that parity forbids.", "The onsets rest on HSE06's gap, which is too narrow in such halides, and leave out excitons, which lower a real edge and so take back part of that error. In our tests on five, that gap lay from 1.5 eV under the measured edge of absorption to 0.3 above it.", "Coordinates of k are in the reciprocal axes of the conventional cell."], "caution": "Some of these results are doubtful; see the notes after them.", "values": {"refractive_index_at_long_wavelengths": 1.59, "electronic_permittivity": 2.52, "refractive_index_at_589_nm": 1.61, "refractive_index_at_589_nm_by_polarisation": {"across c": 1.64, "along c": 1.56}, "birefringence_at_long_wavelengths": 0.077, "birefringence_at_589_nm": 0.085, "abbe_number": 34, "onset_of_direct_absorption_at_1_per_μm_eV": 5.05, "onset_above_band_gap_eV": 0.06, "onset_of_direct_absorption_at_10_per_μm_eV": 5.06, "direct_absorption_at_589_nm_per_μm": 0, "efficiency_of_an_ideal_solar_cell_0.5_μm_thick_by_direct_absorption_percent": 0.0}, "structure": {"cell": {"a": 6.255, "c": 10.139}, "sites": [["K", "2b", 0, 0, 0], ["Bi", "2c", "1/3", "2/3", 0.25], ["Hg", "2d", "2/3", "1/3", 0.25], ["F", "12i", 0.0057, 0.3666, 0.1385]], "relaxed_in": "r²SCAN", "starting_structure": "a calculated one from the Alexandria database"}, "ground_state": {"method": "r²SCAN", "program": "dft", "energy_above_hull_meV_per_atom": 91, "magnetic_order": "none"}, "notes_on_the_results": {"notes": ["Every transition is moved up by 1.12 eV, which makes the least direct gap 5.05 eV, as in HSE06. The band gap in HSE06 is 4.99 eV, and without phonons nothing is absorbed between the two.", "The transition across r²SCAN's least direct gap, at a point near k = (0.36, 0, 0), is weak: its Kane energy 2|p|²/m is 0.03 eV, as a mean over polarisations (0.05 across c and 0.00 along c). The first transition at that point whose mean Kane energy is 1 eV or more lies 2.29 eV higher. But absorption is strong just above that gap, so the transition across the least direct gap doesn't describe the edge.", "The polarisations' onsets lie close together: their spread, from where one reaches 1 per μm to where all do, is 0.02 eV.", "Up to 12 eV, the mean ε₂, smoothed by 0.1 eV, has 5 peaks, of which the lowest in energy and the most prominent are 2.6 at 5.1 eV, 2.8 at 7.6 eV, 3.0 at 8.1 eV and 2.3 at 10.4 eV.", "Spin–orbit coupling, which is left out, narrows the least direct gap by 0.20 eV, and may move the onsets by as much.", "The remaining notes are on the crystal's structure and ground state.", "Spin–orbit coupling narrows the gap in r²SCAN little, if at all. In our tests on such compounds of Pb, Bi or Po, that gap was typically 20 to 30% narrower than HSE06's, which may itself be too wide."]}, "run_times": {"this_property": ["HSE06 single point with band energies (18 atoms, 18 k-points, bands at 4 k-points): 38 s on 16 vCPUs (Intel Xeon).", "r²SCAN single point with independent-particle optics (18 atoms, 75 k-points, 153 bands, k·p interpolation between the k-points): 57 s on 4 vCPUs (Intel Xeon).", "r²SCAN single point with independent-particle optics (18 atoms, 75 k-points, 1 k-point for the optics, 36 empty bands): 16 s on 4 vCPUs (Intel Xeon).", "Together these used 15 vCPU-minutes."]}}